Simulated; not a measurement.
{"formula": "Na2MoO4", "space_group": "Fd-3m", "property": "relaxed structure and ground state", "method": {"name": "HSEsol", "program": "dft", "in_general": "The crystal is relaxed with density functional theory in a plane-wave PAW code, using HSEsol, a hybrid of PBEsol with a quarter of exact exchange at short range, with spin. DFT starts from a learned potential's guess (PET-MAD or PET-OMat) where that lies near the starting structure, and from the starting structure too where the guess goes far. A few collinear magnetic orders are tried wherever a moment survives, and the relaxation keeps the starting symmetry unless such an order lowers it. All this is at 0 K, for perfectly ordered crystals, without zero-point energy, spin–orbit coupling, a Hubbard U or long-range dispersion forces. Here r²SCAN relaxes each crystal first and searches its magnetic orders. HSEsol then relaxes it again on a coarser k-mesh, and its energy is corrected to the usual mesh by the change that r²SCAN shows between the two. In HSE06, where we tested it, that leaves an error of about 2 meV per atom in an insulator, and up to 20 in a metal. Where both functionals give a crystal no moments and a gap of over 0.15 eV, and r²SCAN shows that the coarser mesh displaces its structure, that is corrected in the same way.", "caveats": ["HSEsol keeps HSE06's screening length, which HSE06's authors chose partly by its agreement with 13 solids' measured band gaps, and this crystal may have been among them."]}, "structure": {"origin_choice": 2, "cell": {"a": 9.027}, "sites": [["Na", "16c", 0, 0, 0], ["Mo", "8b", 0.375, 0.375, 0.375], ["O", "32e", 0.2628, 0.2628, 0.2628]], "relaxed_in": "HSEsol", "starting_structure": "a measured one from the Crystallography Open Database", "before_relaxation": {"space_group": "Fd-3m", "origin_choice": 2, "cell": {"a": 9.109}, "sites": [["Na", "16c", 0, 0, 0], ["Mo", "8b", 0.375, 0.375, 0.375], ["O", "32e", 0.2627, 0.2627, 0.2627]]}}, "values": {"volume_Å3_per_atom": 13.13, "density_g_per_cm3": 3.72, "formation_energy_eV_per_atom": -2.088, "band_gap_eV": 6.19, "least_direct_gap_eV": 6.21, "magnetic_order": "none"}, "measured": ["Measured at 298 K: a = 9.109 Å (Fortes, Acta Crystallographica E, 2015; COD 2240655). The relaxed volume is 2.7% smaller. In the measured cell, the relaxed fractional coordinates put every atom within 0.01 Å of its measured place."], "notes_on_the_results": {"notes": ["Relaxed Na₂MoO₄: space group Fd-3m, 14 atoms in the primitive cell, 13.13 Å³ per atom, 3.72 g/cm³", "Neighbours: Na has 6 O at 2.38 Å [NaO₆ octahedron, angles 85 to 95°]. Mo has 4 O at 1.75 Å [MoO₄ tetrahedron]. O has 1 Mo at 1.75 Å and 3 Na at 2.38 Å. The shortest Na–Na distance is 3.19 Å, Na–Mo 3.74 Å and Mo–Mo 3.91 Å.", "Formation energy: −2.088 eV per atom, from bcc Na (space group Im-3m), bcc Mo (space group Im-3m) and O₂ molecules.", "Magnetism: no moments.", "r²SCAN had relaxed the crystal to 13.31 Å³ per atom.", "Band gap (HSEsol): 6.19 eV, indirect, from Γ to a point near k = (0.48, 0, 0). The least direct gap is 6.21 eV, at a point near k = (0.19, 0, 0). On this structure r²SCAN's gap is 5.07 eV, from a point near k = (0.14, 0.14, 0.05) to a point near k = (0.48, 0, 0), and its least direct gap is 5.09 eV. Here k is in the reciprocal axes of the conventional cell."]}, "run_times": {"this_calculation": ["r²SCAN single point, 4 runs (14 atoms): from 1 s (16 k-points) to 16 s (4×4×4 k-mesh, spin-polarised) on 4 vCPUs, summing to 23 s.", "r²SCAN relaxation (14 atoms, 4×4×4 k-mesh, 4 steps): 7 s on 4 vCPUs (AMD EPYC).", "HSEsol relaxation (14 atoms, 16 k-points, 4 steps): 18 s on 16 vCPUs (AMD EPYC).", "r²SCAN single point with band energies, 2 runs (14 atoms, 4×4×4 k-mesh): 4 s (bands at 34 k-points) and 8 s (bands at 23 k-points) on 4 vCPUs.", "HSEsol single point with band energies (14 atoms, 3×3×3 k-mesh, bands at 4 k-points): 21 s on 16 vCPUs (AMD EPYC).", "Together these used 13 vCPU-minutes."]}}